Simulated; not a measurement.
{"formula": "Tm5(BO3)2F9", "space_group": "C2/c", "property": "orbital make-up of the electronic states", "method": {"name": "r²SCAN, with Löwdin's projections of the states", "program": "our DFT code", "known_error": "In our tests on 61 crystals, our DFT code and VASP agreed within 0.05 eV on a centre and 1 point on a share nine times in ten, but another choice of orbitals often changes a share by 10 to 60% of itself, and typically moves a centre by 0.1 eV, or by 0.3 for an early metal's d and 0.7 for a metal's p."}, "notes": ["Our DFT code projects the states on free atoms' orbitals, made orthogonal by Löwdin's method, and our own script averages over energy, so counts and shares are approximate.", "A shell's centre is the mean energy of the middle 80% of its filled states, over all its element's atoms, and its marks are the means around their 10% and 90% points. Its count includes its share of the bonds, so a formally empty shell has one too.", "What a shell has below the lowest energy that is counted, as in the 2s bands of N, O and F, is left out, so its count can be short.", "Energies are from the valence-band top, and states are counted down to −12 eV. A shell may have gaps between its marks, so its centre is a mean and needn't be a level. Weight in a distant band can pull a mark far out, and the centre too.", "The shares of the highest filled and the lowest empty state are means over any states that are degenerate with them. Those within 0.3 eV can differ, since a flatter band nearby can outweigh that state.", "The rest of the states lies in shells that aren't named, such as most elements' outer s, or in no orbital, as between the atoms. At the lowest empty state it is so large that the named shells are a poor description. Most metals' empty p shells aren't projected on, so their neighbours' counts and shares take in part of that weight.", "The d shell of Tm is wide enough to take in part of the neighbours' states, so its weight in the filled states can be too high.", "The remaining notes are on the crystal's structure and ground state.", "Tm is calculated as trivalent, with its 4f electrons held in the core, so their moment and levels are left out. Its PAW file is pslibrary's, regenerated with an added f projector that was set by agreement with VASP.", "Tm's empty 4f level may really lie below the conduction band, and narrow the gap.", "The gap in r²SCAN is usually too narrow, unless a real 4f level lies inside it."], "structure": {"cell": {"a": 20.098, "b": 5.952, "c": 8.125, "beta": 100.21}, "sites": [["Tm", "4e", 0, 0.1118, 0.25], ["Tm", "8f", 0.1097, 0.3891, 0.9072], ["Tm", "8f", 0.1939, 0.122, 0.3199], ["B", "8f", 0.1113, 0.0965, 0.5633], ["O", "8f", 0.0906, 0.2412, 0.4343], ["O", "8f", 0.0925, 0.1037, 0.718], ["O", "8f", 0.1596, 0.0609, 0.0397], ["F", "4e", 0, 0.4875, 0.25], ["F", "8f", 0.0316, 0.1839, 0.9882], ["F", "8f", 0.1322, 0.4281, 0.1861], ["F", "8f", 0.2107, 0.425, 0.4815], ["F", "8f", 0.2258, 0.2193, 0.7862]], "relaxed_in": "r²SCAN", "starting_structure": "a calculated one from the Materials Project"}, "values": {"filled_shells": {"Tm 5d": {"electrons_per_atom": 1.0, "centre_eV": -3.53, "lower_mark_eV": -5.2, "upper_mark_eV": -1.1}, "B 2p": {"electrons_per_atom": 1.0, "centre_eV": -4.28, "lower_mark_eV": -5.2, "upper_mark_eV": -2.4}, "O 2p": {"electrons_per_atom": 4.9, "centre_eV": -2.33, "lower_mark_eV": -5.3, "upper_mark_eV": -0.4}, "F 2p": {"electrons_per_atom": 5.6, "centre_eV": -3.08, "lower_mark_eV": -4.5, "upper_mark_eV": -1.8}}, "shares_within_0.3_eV_of_the_valence_band_top_percent": {"O 2p": 88, "F 2p": 6, "Tm 5d": 4, "the rest": 1}, "shares_within_0.3_eV_of_the_conduction_band_bottom_percent": {"Tm 5d": 57, "F 2p": 4, "B 2p": 3, "O 2p": 1, "the rest": 35}, "shares_of_the_highest_filled_state_percent": {"O 2p": 89, "F 2p": 5, "Tm 5d": 4, "the rest": 1}, "shares_of_the_lowest_empty_state_percent": {"Tm 5d": 43, "F 2p": 3, "B 2p": 2, "O 2p": 1, "the rest": 51}}, "ground_state": {"method": "r²SCAN", "program": "our DFT code", "energy_above_hull_meV_per_atom": 17, "magnetic_order_without_4f_moments": "none"}, "run_times": {"this_property": ["Our DFT code, r²SCAN single point with density of states (44 atoms, 100 k-points, 700-point k-mesh for the density of states): 2.4 min on 16 vCPUs (AMD EPYC)."]}}